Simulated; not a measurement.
{"formula": "BePo", "space_group": "P6_3mc", "property": "effective masses", "method": {"name": "r²SCAN+rVV10 without spin–orbit coupling or phonons, as the bare bands' conductivity masses, averaged over each edge's carriers at 300 K", "program": "The DFT code and BoltzTraP2 26.3.1", "known_error": "Without spin–orbit coupling, masses in compounds of Tl, Pb, Bi, Po or At can be far off, and in our tests on two lead chalcogenides were about four times the measured ones or more."}, "notes": ["A carrier's mass is the harmonic mean over directions.", "The distance to the next band is the least at one k-point, among the states within 0.1 eV of the edge.", "Spin–orbit coupling on its heavy atoms can change the masses markedly.", "Spin–orbit coupling splits a degenerate valence top, and can make the holes' density-of-states mass lighter.", "Coordinates of k are in the reciprocal axes of the conventional cell.", "The remaining notes are on the crystal's structure and ground state.", "Nearly all the compounds of Po from which the hull is built are copies of like elements' compounds, so a missing competing phase is likelier than usual.", "Without spin–orbit coupling, the gap in r²SCAN+rVV10 of a compound of Pb, Bi or Po can be far wider than the real one, as it is in PbTe and Bi₂Te₃.", "With spin–orbit coupling a gap in r²SCAN+rVV10 is usually too narrow, so it needn't be nearer the real one than the gap without."], "structure": {"cell": {"a": 4.119, "c": 6.797}, "sites": [["Be", "2b", "1/3", "2/3", 0], ["Po", "2b", "1/3", "2/3", 0.3735]], "relaxed_in": "r²SCAN+rVV10", "starting_structure": "a guess, made by putting other elements into another crystal's structure, with its cell estimated from like compounds, by learned potentials and a fit to DFT's volumes"}, "values": {"electron_mass_mₑ": 0.34, "electron_masses_by_direction_mₑ": {"in the ab plane": 0.4, "along c": 0.26}, "electron_density_of_states_mass_mₑ": 2.2, "effective_density_of_conduction_states_at_300_K_per_cm3": 8.4e+19, "conduction_bottom_at": "near k = (0.49, 0, 0.39)", "distance_to_the_next_conduction_band_eV": 0.09, "hole_mass_mₑ": 0.52, "hole_masses_by_direction_mₑ": {"in the ab plane": 0.45, "along c": 0.76}, "hole_density_of_states_mass_mₑ": 0.84, "effective_density_of_valence_states_at_300_K_per_cm3": 1.9e+19, "valence_top_at": "Γ", "distance_to_the_next_valence_band_eV": 0.0}, "ground_state": {"method": "r²SCAN+rVV10", "program": "dft", "energy_above_hull_meV_per_atom": 6, "magnetic_order": "none"}, "notes_on_the_results": {"notes": ["Two bands meet at the valence top, to within 5 meV.", "The remaining notes are on the crystal's structure and ground state.", "The crystal lies 6 meV per atom above another structure of this formula, one built by analogy with a form of BeTe, in space group F-43m."]}, "run_times": {"this_property": ["r²SCAN+rVV10 single point with band energies, 7 runs (4 atoms, 144 k-points): from 9 s (bands at 1 k-point) to 44 s (bands at 320 k-points) on 4 vCPUs (Intel Xeon), summing to 3.4 min.", "BoltzTraP2, band interpolation and Boltzmann transport (4 atoms, 5 bands, 710 irreducible k-points): 52 s on 4 vCPUs (AMD EPYC).", "Together these used 17 vCPU-minutes."]}}